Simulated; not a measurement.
{"formula": "Cr5S8", "space_group": "C2/m", "property": "magnetic moments under pressure", "method": {"name": "r²SCAN, from cells of slightly less and more volume with the shape and atoms relaxed, at 0 K", "program": "dft", "known_error": "In our tests of r²SCAN on three strongly magnetic metals, the net moment's fall with pressure was within 12% of the measured one in two of them, but three times too small in YFe₂, and in 29 crystals whose d ln m/d ln V was 1 or more, another meta-GGA found no magnetic order in half, and typically differed by a factor of two in the rest."}, "notes": ["r²SCAN can give V, Cr or Mn moments that are too large, or that the real metal lacks, and may then make it far too soft. In one test, on ten metals in which a third or more of the atoms were of those elements and had at least 1 μB, three bulk moduli were 24 to 43% below the measured ones, and the rest within 18%.", "The remaining notes are on the crystal's structure and ground state.", "Without a U, r²SCAN can turn an insulating sulfide or selenide with moments into a metal, as r²SCAN did GaV₄S₈ in our tests, though most such metals had no gap in HSE06 either.", "r²SCAN can give a metal moments that are too large, or that the real one lacks, and can choose the wrong order.", "r²SCAN's large moments on Cr made several metals' volumes over 5% too large in our tests."], "caution": "The crystal's structure or ground state is in some doubt; see the notes after the results.", "values": {"log_moment_slope_with_log_volume": 0.44, "hydrostatic_bulk_modulus_GPa": 67.7}, "structure": {"cell": {"a": 10.974, "b": 6.869, "c": 8.033, "beta": 131.8}, "sites": [["Cr", "2a", 0, 0, 0], ["Cr", "4h", 0, 0.2724, 0.5], ["Cr", "4i", 0.2663, 0, 0.006], ["S", "4i", 0.0207, 0, 0.3224], ["S", "4i", 0.458, 0, 0.6721], ["S", "8j", 0.213, 0.239, 0.1702]], "relaxed_in": "r²SCAN", "starting_structure": "a calculated one from the Materials Project"}, "ground_state": {"method": "r²SCAN", "program": "dft", "energy_above_hull_meV_per_atom": 29, "magnetic_order": "ferrimagnetic", "kind_of_order_is_decided_in_this_method": false}, "notes_on_the_results": {"notes": ["With 2% less and more volume (steps of 0.02 in ln V), and the shape and atoms relaxed, in the same magnetic order, the pressure changes by +1.42 and −1.29 GPa, which is a bulk modulus of 67.7 GPa. Each 1% of volume changes a by 0.55%, b by 0.20% and c by 0.39%, and the angles too.", "The integral of the spin density's size, which is 1.22 μB per atom, changes by −0.90% when squeezed and by +0.87% when stretched, so d ln m/d ln V is 0.44. The net moment changes by +0.002 and 0.000 μB per formula unit.", "The remaining notes are on the crystal's structure and ground state.", "Learned potentials relaxed some other structures of this formula and put them higher, and DFT didn't calculate them, so one may still be lower.", "The magnetic order is undecided, since the lowest states are too close to rank with confidence.", "Against the structure on which the magnetic orders were first compared, the lowest one's relaxation strains the crystal by up to 1.8% and shifts atoms by up to 0.06 Å."]}, "run_times": {"this_property": ["r²SCAN relaxation in a fixed cell, 9 runs (13 atoms, 392 k-points, spin-polarised): from 91 s (2 steps) to 2.4 min (5 steps) on 16 vCPUs (AMD EPYC), summing to 17 min."]}}